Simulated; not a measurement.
{"material": "amorphous As₂₉Ge₂₈Se₄₃", "family": "infrared chalcogenide glasses", "design": {"base": "Se", "second": "Ge", "second_percent": 28, "third": "As", "third_percent": 29, "fourth": null, "fourth_percent": 0}, "nominal_atomic_percent": {"As": 29.0, "Ge": 28.0, "Se": 43.0}, "method": "One cell of this glass, which learned potentials quenched from the melt and DFT then relaxed. One cell's values scatter about the glass's. The melts were cooled under a load, which was chosen to bring six trial glasses near their measured densities. So fast a quench leaves more disorder than a real glass has, and the composition may really crystallise or unmix. VASP then calculated the cells in r²SCAN+rVV10 at one k-point, without spin. A cell counts as relaxed if no force is over 0.15 eV/Å. A learned potential proposes how the ions follow a strain or a field, and directions in which it slides are pinned. That can leave one cell's modulus a fifth too high. The moduli are Voigt's averages, an upper bound. Neighbours are counted within 0.4 Å of the sum of their covalent radii but not across four-membered rings, and their means are over the atoms. The mean bond length averages each kind of bond's median. The formation energy is from the elements' crystals and molecules, whose runs had their own cutoff and k-meshes, with no correction. The electrons' responses are plain r²SCAN's. The spectrum is of independent electrons on a finer mesh, with the empty bands raised by HSE06's shift. Tauc's line is fitted where α is 100,000 to 400,000 per cm. The index is at 1550 nm, from that spectrum alone. The index leaves out the defects' absorption, below the Tauc gap or under 0.25 eV in r²SCAN. A nearly gapless cell's index can be a fifth from the others'.", "check_against_measurements": {"summary": "Against measurements on chalcogenide films and glasses, this method's mean error, and its root-mean-square error in a change, were: density 3% low and 4% (32 cases, and 1 with no value); Young's modulus 14% low and 20% (32 cases); index 7% high and 11% (18 cases); dielectric constant κ 4% high and 24% (8 cases, and 2 with no value); Tauc gap 22% low and 29% (27 cases). Over amorphous materials of all sorts, they were 1% high and 2% for 50 bond lengths, and 1% high and 13% for 53 coordination numbers. Between like materials the Tauc gap did no better than predicting no change. There were too few cases to judge dielectric constant κ. No formation energy or thermal conductivity was compared.", "properties": {"density": {"bar": "met", "least_change_taken_as_resolved": "10%"}, "Young's modulus": {"bar": "missed, with an error in a change of 20%, against a bar of 13% and 44% for predicting no change", "least_change_taken_as_resolved": "22%"}, "refractive index": {"bar": "missed, with an error in a change of 11%, against a bar of 3.5% and 22% for predicting no change", "least_change_taken_as_resolved": "13%"}, "mean bond length": {"bar": "missed, with an error in a change of 2.7% among films, against a bar of 2% and 22% for predicting no change", "least_change_taken_as_resolved": "4%"}, "mean coordination number": {"bar": "missed, with an error in a change of 13% (15% among films), against a bar of 10% and 69% for predicting no change", "least_change_taken_as_resolved": "17%"}}, "failed": {"Tauc gap, between like materials": "an error in a change of 29%, against a bar of 9% and 24% for predicting no change"}}, "atoms_in_the_cell": {"As": 28, "Ge": 27, "Se": 42}, "density_g_per_cm3": 4.491, "youngs_modulus_gpa": 19.729, "mean_coordination": 2.825, "mean_bond_length_angstrom": 2.433, "formation_energy_ev_per_atom": -0.084, "static_dielectric_constant": 11.078, "refractive_index": 3.009, "tauc_gap_ev": 1.328, "bulk_modulus_gpa": 16.174, "shear_modulus_gpa": 7.607, "electronic_dielectric_constant": 8.311, "hse06_gap_between_levels_at_gamma_ev": 1.111, "failures": [], "structure_from_the_learned_potential": {"cubic_cell_side_angstrom": 13.94, "positions_angstrom": {"As": [[13.077, 10.885, 0.165], [9.683, 5.199, 7.178], [13.355, 2.661, 13.177], [1.653, 1.892, 12.61], [4.264, 6.272, 6.369], [12.789, 6.641, 7.208], [2.991, 13.699, 2.928], [6.944, 2.974, 10.143], [2.662, 3.054, 9.279], [6.163, 5.744, 7.84], [0.8, 8.168, 7.5], [7.243, 12.15, 9.317], [7.816, 6.27, 6.051], [1.469, 1.372, 4.081], [6.24, 3.289, 7.719], [6.017, 8.184, 1.205], [11.47, 10.017, 10.976], [0.435, 4.082, 0.978], [8.692, 2.942, 7.316], [10.286, 9.946, 6.73], [3.196, 1.877, 5.818], [4.747, 0.343, 4.595], [0.098, 6.889, 13.029], [8.018, 9.504, 0.557], [2.473, 7.284, 13.738], [6.914, 5.384, 10.912], [10.235, 0.775, 13.151], [10.465, 3.137, 13.925]], "Ge": [[2.0, 4.038, 11.435], [12.567, 0.501, 0.108], [1.184, 1.297, 10.229], [5.709, 1.995, 3.016], [2.181, 3.005, 2.364], [9.322, 10.829, 4.654], [0.157, 11.286, 6.514], [5.088, 10.147, 12.127], [7.016, 9.979, 4.342], [10.836, 8.311, 2.317], [2.391, 6.285, 7.99], [11.625, 8.198, 5.66], [4.783, 10.29, 1.589], [3.938, 4.167, 5.137], [13.573, 9.272, 12.209], [4.244, 13.381, 9.745], [11.331, 2.589, 2.269], [3.602, 5.646, 12.242], [8.038, 1.839, 2.078], [13.503, 8.946, 4.201], [6.727, 1.232, 12.14], [12.214, 13.385, 8.731], [3.119, 8.644, 11.829], [10.491, 0.511, 6.077], [8.252, 8.545, 7.02], [9.646, 6.452, 9.329], [2.3, 11.599, 4.005]], "Se": [[9.96, 13.22, 8.179], [1.117, 4.254, 7.894], [9.521, 2.649, 3.802], [10.608, 10.658, 2.662], [3.818, 6.959, 10.121], [1.514, 10.073, 10.937], [4.381, 0.668, 11.707], [4.952, 11.015, 9.864], [6.375, 7.834, 3.509], [0.214, 12.875, 13.236], [4.539, 11.805, 13.69], [10.929, 11.179, 13.025], [6.176, 3.956, 4.277], [6.032, 11.687, 3.042], [9.253, 5.581, 11.515], [12.735, 1.424, 9.981], [10.317, 6.903, 4.146], [12.832, 4.339, 2.806], [7.28, 9.225, 12.203], [2.567, 5.077, 3.441], [13.792, 11.354, 3.897], [8.833, 13.824, 0.95], [1.501, 7.988, 5.2], [8.231, 3.653, 0.565], [4.233, 2.438, 1.173], [1.951, 13.208, 9.232], [12.435, 0.484, 2.47], [9.188, 2.466, 9.61], [11.863, 7.365, 9.302], [7.824, 13.101, 11.369], [5.747, 4.925, 12.989], [0.201, 5.555, 10.994], [2.694, 9.739, 2.532], [5.92, 13.806, 8.11], [8.19, 8.325, 9.352], [13.201, 7.971, 2.052], [6.304, 9.866, 6.604], [9.553, 7.62, 0.453], [8.894, 13.144, 4.702], [13.033, 11.35, 9.632], [13.289, 13.661, 6.62], [2.664, 11.543, 6.323]]}}, "structure_relaxed_by_dft": {"cubic_cell_side_angstrom": 13.971, "positions_angstrom": {"As": [[13.145, 11.068, 0.162], [9.599, 5.076, 7.129], [13.38, 2.864, 13.157], [1.676, 2.229, 12.49], [4.167, 6.294, 6.273], [12.77, 6.474, 7.062], [2.991, 13.617, 3.187], [6.838, 2.954, 10.152], [2.519, 3.155, 9.019], [6.017, 5.765, 7.802], [0.772, 7.954, 7.327], [7.21, 12.201, 9.504], [7.751, 6.27, 6.087], [1.478, 1.39, 4.189], [6.076, 3.301, 7.74], [5.996, 8.418, 1.173], [11.666, 10.028, 10.955], [0.503, 4.124, 1.002], [8.48, 2.869, 7.224], [10.352, 9.804, 6.761], [3.218, 1.98, 5.848], [4.782, 0.324, 4.787], [0.175, 6.984, 13.017], [8.049, 9.678, 0.557], [2.531, 7.251, 13.837], [6.922, 5.367, 10.969], [10.313, 0.837, 13.145], [10.506, 3.172, 0.023]], "Ge": [[2.03, 4.307, 11.144], [12.699, 0.622, 0.011], [1.155, 1.418, 10.158], [5.755, 1.842, 3.089], [2.231, 2.876, 2.338], [9.383, 10.783, 4.74], [13.817, 11.058, 6.639], [5.117, 10.472, 12.414], [7.057, 10.009, 4.44], [10.773, 8.301, 2.217], [2.376, 6.041, 8.104], [11.629, 8.097, 5.554], [4.824, 10.523, 1.737], [4.012, 4.213, 5.06], [13.762, 9.407, 12.292], [4.19, 13.472, 9.786], [11.413, 2.574, 2.287], [3.698, 5.807, 12.134], [8.103, 1.771, 2.131], [13.467, 8.884, 4.069], [6.594, 1.349, 12.238], [12.227, 13.4, 8.801], [3.309, 8.832, 12.141], [10.596, 0.433, 6.203], [8.262, 8.485, 7.122], [9.635, 6.295, 9.306], [2.231, 11.528, 4.275]], "Se": [[9.979, 13.112, 8.256], [1.002, 4.033, 7.405], [9.646, 2.521, 3.864], [10.569, 10.628, 2.679], [4.306, 7.443, 10.479], [1.719, 10.251, 11.154], [4.252, 0.711, 11.755], [4.923, 11.119, 10.04], [6.434, 7.92, 3.446], [0.29, 13.002, 13.158], [4.614, 12.172, 0.001], [11.014, 11.205, 12.961], [6.264, 3.867, 4.254], [6.17, 11.818, 3.189], [9.291, 5.357, 11.496], [12.715, 1.433, 10.003], [10.235, 6.879, 4.029], [12.884, 4.388, 2.763], [7.327, 9.564, 12.221], [2.756, 5.009, 3.222], [13.785, 11.31, 3.958], [8.911, 13.846, 0.901], [1.288, 7.639, 5.003], [8.286, 3.658, 0.692], [4.266, 2.119, 1.205], [1.97, 13.38, 9.053], [12.579, 0.492, 2.377], [9.01, 2.302, 9.505], [11.783, 7.327, 9.113], [7.732, 13.233, 11.537], [5.71, 4.802, 12.993], [0.255, 5.867, 10.854], [2.864, 9.737, 2.783], [5.929, 13.805, 8.195], [8.165, 8.172, 9.45], [13.136, 8.028, 1.865], [6.332, 9.847, 6.705], [9.453, 7.709, 0.338], [9.124, 13.133, 4.679], [13.238, 11.474, 9.739], [13.261, 13.584, 6.65], [2.403, 11.11, 6.584]]}}, "run_times": ["melt and quench on a learned NEP in LAMMPS, and an anneal on PET-MAD-S 1.6, 6 runs (97 to 103 atoms): 1,225 to 1,301 s each on 4 vCPUs (AMD EPYC).", "r²SCAN+rVV10 relaxation in VASP, 6 runs (97 to 103 atoms): 546 to 1,501 s each on 16 vCPUs (AMD EPYC, Intel Xeon).", "r²SCAN response to a field in VASP, 4 runs (97 to 103 atoms): 1,137 to 3,292 s each on 16 vCPUs (AMD EPYC, Intel Xeon).", "r²SCAN+rVV10 force constants in VASP, 4 runs (97 to 103 atoms): 464 to 657 s each on 16 vCPUs (AMD EPYC).", "r²SCAN+rVV10 elastic constants in VASP, 6 runs (97 to 103 atoms): 618 to 1,069 s each on 16 vCPUs (AMD EPYC, Intel Xeon).", "HSE06 levels in VASP, 4 runs (97 to 103 atoms): 196 to 247 s each on 16 vCPUs (AMD EPYC).", "r²SCAN optical spectrum in VASP, 4 runs (97 to 103 atoms): 357 to 620 s each on 16 vCPUs (AMD EPYC, Intel Xeon)."]}